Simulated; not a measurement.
{"formula": "UV2O6", "space_group": "P4_2/mnm", "property": "magnetic ground state among collinear orders", "method": {"name": "r²SCAN+U (U = 1 eV on uranium and 1 eV on V)", "program": "dft", "known_error": "On oxides and halides with a U in our tests, it told rightly whether a magnet has a net moment or is an antiferromagnet in 158 of 184, missed measured ordered moments by 0.3 μB on average, and gave an order to 10 of 11 that really have none."}, "notes": ["The moments are spins alone, and a site's is that within a sphere whose radius is about 0.4 of its atom's shortest bond.", "A label such as O2 counts that element's sites, in the structure's order.", "The values with spin–orbit coupling rest on a further run, with no atom moved and the spins started along c. All the others leave it out.", "The moments on uranium are the spins alone, without the orbital moment, which opposes the spin and is usually as large or larger. The real moments on uranium, and their order, may be quite different, or they may vanish.", "In our tests on oxides, the gap in r²SCAN with a U missed measured ones by 0.5 eV on average, and was about as often too wide as too narrow."], "caution": "Some of these results are doubtful; see the notes after them.", "values": {"magnetic_order": "ferromagnetic", "kind_of_order_is_decided_in_this_method": true, "net_moment_μB_per_formula_unit": 4.0, "magnetisation_T": 0.45, "site_moments_μB": {"U": 0.32, "V": 1.47, "O2": -0.04}, "with_spin_orbit": {"sizes_of_spin_moments_μB": {"U": 0.29, "V": 1.47}, "net_spin_moment_μB_per_formula_unit": 3.97}, "without_it_on_the_same_k_points": {"sizes_of_spin_moments_μB": {"U": 0.32, "V": 1.47}, "net_spin_moment_μB_per_formula_unit": 4.0}, "list_of_orders": [{"order": "parallel spins", "energy_meV_per_magnetic_atom": 0}, {"order": "spins opposed in all of the V–V pairs at 3.20 Å, none at 3.66 Å and none at 4.69 Å", "energy_meV_per_magnetic_atom": 16.4}, {"order": "spins opposed in none of the V–V pairs at 3.20 Å, 1/4 at 3.66 Å and half at 4.69 Å", "energy_meV_per_magnetic_atom": 19.0}, {"order": "spins opposed in none of the V–V pairs at 3.20 Å, half at 3.66 Å and none at 4.69 Å", "energy_meV_per_magnetic_atom": 30}]}, "structure": {"cell": {"a": 4.694, "c": 9.488}, "sites": [["U", "2a", 0, 0, 0], ["V", "4e", 0, 0, 0.3314], ["O", "4f", 0.3108, 0.3108, 0], ["O", "8j", 0.2976, 0.2976, 0.3278]], "relaxed_in": "r²SCAN+U (U = 1 eV on uranium and 1 eV on V)", "starting_structure": "a calculated one from the Alexandria database"}, "ground_state": {"method": "r²SCAN+U", "program": "dft", "energy_above_hull_meV_per_atom": 52}, "notes_on_the_results": {"notes": ["By their coarse meshes of k-points, the list's energies can be several meV off.", "Another structure of this formula, one from the Materials Project in space group P-1, lies 44 meV per atom below the crystal.", "This is the lowest state found from 15 collinear starts. The list's distances and energies, per V, are from rougher runs with fewer k-points, on the structure relaxed from parallel spins. With the two compared states relaxed and with the full k-points, the best other state lies 14.7 meV per V higher. The gap depends on the magnetic order: on the k-points of the final runs in r²SCAN+U, an order with opposed spins at +14.7 meV per V has a gap about 0.3 eV wider than the given order's. The list leaves out further states, from +34 up.", "The electrons with a U may settle in several states, and this is the lowest that a search found in this cell."]}}